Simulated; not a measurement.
{"formula": "AgCrTe4", "space_group": "P2/m", "property": "plasma frequency and Fermi velocity", "method": {"name": "r²SCAN+rVV10", "program": "The DFT code and BoltzTraP2 26.3.1", "known_error": "In our tests on 28 metals, its plasma frequencies missed the measured ones by 13% in the median and were mostly too high, most of all in the magnets Fe and FeSn, at 1.7 and 2.6 times the measured."}, "notes": ["BoltzTraP2 interpolated the bands from 1278 irreducible k-points. The sums over the Fermi surface are at 300 K, without spin–orbit coupling. The plasma frequency is Drude's, unscreened. All electrons are taken to have one mean free path λ, which isn't calculated. Correlations that make electrons heavier are left out.", "These are the figures of the magnetic order that is given, and can change much with that order.", "The remaining notes are on the crystal's structure and ground state.", "r²SCAN+rVV10 can give a metal moments that are too large, or that the real one lacks, and can choose the wrong order."], "values": {"plasma_frequency_eV": 1.77, "rms_fermi_velocity_1e5_m_per_s": 3.4, "resistivity_times_mean_free_path_1e-16_ohm_m2": 60.6, "lowest_plasma_frequency_eV": 0.98, "highest_plasma_frequency_eV": 2.07, "resistivity_times_mean_free_path_along_best_axis_1e-16_ohm_m2": 43.7, "resistivity_times_mean_free_path_along_worst_axis_1e-16_ohm_m2": 182}, "structure": {"cell": {"a": 5.479, "b": 4.084, "c": 7.403, "beta": 91.35}, "sites": [["Ag", "1a", 0, 0, 0], ["Cr", "1f", 0, 0.5, 0.5], ["Te", "2m", 0.2933, 0, 0.3797], ["Te", "2n", 0.2275, 0.5, 0.8284]], "relaxed_in": "r²SCAN+rVV10", "starting_structure": "a calculated one, made by putting other elements into a structure from the Materials Project or the Crystallography Open Database and relaxing it with the learned potential PET-OMat"}, "ground_state": {"method": "r²SCAN+rVV10", "program": "dft", "energy_above_hull_meV_per_atom": 32, "magnetic_order": "antiferromagnetic"}, "notes_on_the_results": {"notes": ["The plasma frequency is 2.07 eV along b, 2.03 at 8° from [10−1] and 0.98 at 9° from [101], with a root mean square of 1.77. On their own k-mesh, these sums have 0.28 states per eV and atom at the Fermi level.", "The resistivity times λ is 43.7 × 10⁻¹⁶ Ω m² at 6° from [10−1], 47.3 along b and 182 at 11° from [101], with a harmonic mean of 60.6."]}, "run_times": {"this_property": ["r²SCAN+rVV10 single point with band energies, 9 runs (12 atoms, 294 k-points, spin-polarised): from 34 s (bands at 72 k-points) to 78 s (bands at 320 k-points) on 16 vCPUs (AMD EPYC), summing to 9.1 min.", "BoltzTraP2, band interpolation and Boltzmann transport, 4 runs (12 atoms, 12 bands): from 5 s (72 irreducible k-points) to 12 s (1,278 irreducible k-points) on 4 vCPUs (AMD EPYC), summing to 28 s.", "Together these used 2.5 vCPU-hours."]}}